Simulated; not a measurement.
{"formula": "YbTiSbO6", "space_group": "P312", "property": "refractive index and optical absorption", "method": {"name": "r²SCAN by independent particles, moved to HSE06's gap, without excitons, local fields, phonons or spin–orbit coupling", "program": "dft", "known_error": "We have no test on compounds of ytterbium, and in our tests on 54 other crystals with direct gaps over 1.2 eV, it missed the refractive index measured below the gap by 3% on average."}, "notes": ["Spin–orbit coupling, which is left out, splits a partly filled f shell, and may change the gap and this spectrum markedly.", "The onsets share the error of HSE06's gap. We have no test on such magnets, and in our tests on 44 magnetic insulators of 3d metals HSE06 missed the measured gap by 0.7 eV on average.", "The remaining notes are on the crystal's structure and ground state.", "r²SCAN binds trivalent Yb too weakly, by about 0.6 eV for each Yb atom beyond its usual error, and divalent YbCl₂ by 0.4, in our tests against measurement. It also puts Yb's filled 4f levels too high, which narrows the gap of a compound of divalent Yb or closes it.", "Beside the open 4f shell of trivalent Ce, Eu or Yb, the gap in r²SCAN usually opens at the 4f levels, and was 4 to 8 times too narrow in our tests on five oxides.", "With spin–orbit coupling a gap in r²SCAN is usually too narrow, so it needn't be nearer the real one than the gap without.", "r²SCAN can choose the wrong magnetic order, or give one to a crystal that really has none."], "caution": "Some of these results are doubtful; see the notes after them.", "structure": {"cell": {"a": 5.163, "c": 4.756}, "sites": [["Yb", "1a", 0, 0, 0], ["Ti", "1d", "1/3", "2/3", 0.5], ["Sb", "1f", "2/3", "1/3", 0.5], ["O", "6l", 0.0021, 0.36, 0.2747]], "relaxed_in": "r²SCAN", "starting_structure": "a guess, made by putting other elements into another crystal's structure, and relaxing or resizing it with learned potentials"}, "values": {"refractive_index_at_long_wavelengths": 1.91, "electronic_permittivity": 3.64, "refractive_index_at_589_nm": 1.93, "refractive_index_at_589_nm_by_polarisation": {"across c": 1.96, "along c": 1.88}, "birefringence_at_long_wavelengths": 0.074, "birefringence_at_589_nm": 0.076, "abbe_number": 49, "onset_of_direct_absorption_at_1_per_μm_eV": 4.62, "onset_above_band_gap_eV": 0.08, "onset_of_direct_absorption_at_10_per_μm_eV": 4.67, "direct_absorption_at_589_nm_per_μm": 0, "efficiency_of_an_ideal_solar_cell_0.5_μm_thick_by_direct_absorption_percent": 0.0}, "ground_state": {"method": "r²SCAN", "program": "dft", "energy_above_hull_meV_per_atom": 33, "magnetic_order": "ferromagnetic", "kind_of_order_is_decided_in_this_method": false}, "notes_on_the_results": {"notes": ["The shift to HSE06's gap, of 3.56 eV, is probably set by d or f levels. It would then be false for the other transitions, and this spectrum far from the real one.", "Every transition is moved up by 3.56 eV, which makes the least direct gap 4.60 eV, as in HSE06. The band gap in HSE06 is 4.54 eV, and without a phonon or the flip of a spin nothing is absorbed between the two.", "The transition across r²SCAN's least direct gap, at A, is forbidden or nearly so: its Kane energy 2|p|²/m is under 0.01 eV. The first transition at that point whose mean Kane energy is 1 eV or more lies 3.05 eV higher. But absorption is strong just above that gap, so the transition across the least direct gap doesn't describe the edge.", "The polarisations' onsets lie close together: their spread, from where one reaches 1 per μm to where all do, is 0.01 eV.", "Up to 12 eV, the mean ε₂, smoothed by 0.1 eV, has 5 peaks, of which the lowest in energy and the most prominent are 0.80 at 4.8 eV, 5.3 at 7.8 eV, 4.8 at 10.4 eV and 6.1 at 11.6 eV.", "The shift exceeds the gap that it corrects, so the strength of the absorption near the edge is uncertain. Where that absorption is strong, the index is uncertain too, even at long wavelengths. In a magnet one shift for all transitions is crude, and those within an ion's own shell, which colour many such crystals, are missing. If p, d or f levels of Sb form a band edge, spin–orbit coupling mixes them, which can brighten a weak or forbidden transition, though not one that parity forbids. r²SCAN misplaces the f levels of Yb, so the transitions from or to them are unreliable.", "The remaining notes are on the crystal's structure and ground state.", "The magnetic order is undecided, since the lowest states are too close to rank with confidence.", "The gap depends on the order: in r²SCAN and on the same k-points, another state, with opposed spins and no net moment, has a gap that is 0.13 eV wider."]}, "run_times": {"this_property": ["HSE06 single point with band energies, 2 runs (9 atoms, 80 k-points, bands at 6 k-points, spin-polarised): 2.2 min each on 16 vCPUs (Intel Xeon).", "PBEsol+U single point (9 atoms, 3×3×3 k-mesh, spin-polarised): 20 s on 4 vCPUs (Intel Xeon).", "HSE06 single point (9 atoms, 80 k-points, spin-polarised): 35 s on 16 vCPUs (Intel Xeon).", "r²SCAN single point with independent-particle optics, 2 runs (9 atoms, 392 k-points, spin-polarised): 3.1 min (1 k-point for the optics, 22 empty bands) and 17 min (36 empty bands, k·p interpolation between the k-points) on 4 vCPUs (Intel Xeon).", "Together these used 2.7 vCPU-hours."]}}